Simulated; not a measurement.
{"material": "amorphous Si₁O₁.₇₁N₀.₁₉ on In₂AsP", "family": "amorphous insulators on silicon, germanium and other cubic channels", "design": {"channel": "In2AsP", "host": "Si", "guest": null, "share": 0.5, "nitrogen": 0.1}, "what": "band alignment of amorphous Si₁O₁.₇₁N₀.₁₉ and In₂AsP(001), as the mean of 10 stacks", "method": "A stack is periodic, with two abrupt interfaces on In₂AsP(001), and has no native oxide, interlayer, hydrogen or fixed charge. Both of the channel's faces end in In. The insulator has just enough extra anions to take the electrons of the faces' cut bonds. The channel is an unstrained, ordered cell of eight atoms, and not a random alloy. The insulator was melted and quenched between the faces by the learned potential PET-MAD, with every mass set to 25 u, under restraints that keep the channel whole, its back bonds free of anions, the anions apart and the film unpolarised. Then r²SCAN relaxed it for up to about eight steps at one k-point, with the channel's inner planes held, and lined up the two sides by the potentials at their atoms. The insulator's edges are medians over 6 cells of the glass alone, which PET-MAD quenched and r²SCAN relaxed. They are from PBE0 with 1/ε∞ of exact exchange, in one snapshot of PET-MAD's zero-point and 300 K vibrations. The channel's edges are HSE06's at r²SCAN's lattice, with the valence edge raised as spin–orbit coupling raises r²SCAN's. The code is our DFT code, but for the channel's lattice and spin–orbit shift and the glass's ε∞, which are VASP's. The optical permittivity is from r²SCAN in VASP.", "check_against_measurements": {"summary": "This method failed its check, against internal photoemission from one group on 12 channels and photoemission from seven groups on silicon. Between channels, a change in the insulator's conduction edge over the channel's valence edge was 0.68 eV off (root mean square), where 0.5 was allowed and predicting no change gives 0.70. A change of insulator was 0.69 eV off for electrons, against 0.64, and 0.87 for holes, against 0.92. Without silica, both were about twice as far off as predicting no change. Against internal photoemission, the conduction edges of insulators other than silica lay 0.5 eV too low on silicon, on average, and 0.5 eV too high on germanium. Barriers for holes were 0.7 eV too high on average, and Al₂O₃'s and HfO₂'s on silicon 0.9 to 2.3 eV too high. Nine of the alloy channels weren't compared, SiGe among them. The channel's gap, which the barrier for electrons subtracts, is unchecked, as are the density, the permittivity and the bonds.", "properties": {}}, "caveats": ["The potential feels no long-range field, and it sets where the ions near the interface end up, and so the interface's dipole. Melting eight pairs again in r²SCAN moved their mean barriers by up to 0.7 eV, and the standard errors leave that out.", "A stack has a gap if r²SCAN gives it over 0.3 eV at its one k-point. The others are averaged in, and the mean is unsound if they are the majority.", "By our own rule, a cell is partly crystallised if its cations' strongest Bragg peak is over half a perfect crystal's. Glassy ones have 0.15 to 0.4 of it, and some lie between.", "The hybrid's gaps of these glasses can miss those of real films by about 2 eV either way. Silica's is 9.9 eV against a measured 8.9 (Afanas'ev and Stesmans, 2000)."], "percent_of_stacks_with_a_gap": 50.0, "channel_gap_ev": 0.743, "values": {"electron_barrier_ev": 4.874, "hole_barrier_ev": 2.929, "insulator_gap_ev": 8.546, "density_g_cm3": 2.292, "optical_permittivity": 2.27}, "standard_errors_of_sampling": {"electron_barrier_ev": 0.126, "hole_barrier_ev": 0.203, "insulator_gap_ev": 0.257, "density_g_cm3": 0.049, "optical_permittivity": 0.028}, "standard_deviation_between_stacks_ev": 0.298, "with_the_glass_edges_from": {"r2scan": {"electron_barrier_ev": 3.779, "hole_barrier_ev": 0.711}, "hse06": {"electron_barrier_ev": 4.046, "hole_barrier_ev": 1.484}, "dielectric_dependent_pbe0_at_rest": {"electron_barrier_ev": 5.023, "hole_barrier_ev": 3.008}}, "partly_crystallised_but_counted_with_the_rest": {"stacks": "0 of 10", "cells_of_the_glass": "0 of 6"}, "definitions": "The barrier for holes is the channel's valence edge less the insulator's, and that for electrons is the insulator's conduction edge less the channel's. By our own rule, the glass's valence edge passes over one filled level for every 20 anions, which in oxides usually puts it 0.2 to 0.7 eV under the highest, and with nitrogen can put it further. Its conduction edge passes over up to as many empty levels that are spread over fewer than ten atoms.", "run_times": ["r²SCAN and HSE06 on the channel's crystal in our DFT code (8 atoms): 118 s on 16 vCPUs (AMD EPYC).", "melt, quench and vibrations of the glass with PET-MAD, 6 runs (119 atoms): 1,652 to 2,579 s each on 4 vCPUs (AMD EPYC).", "r²SCAN relaxation of the glass in our DFT code, 6 runs (119 atoms): 101 to 241 s each on 16 vCPUs (AMD EPYC, Intel Xeon).", "levels of the glass in our DFT code, once with HSE06 and twice with dielectric-dependent PBE0, 6 runs (119 atoms): 208 to 285 s each on 16 vCPUs (AMD EPYC).", "melt and quench of the insulator on the channel with PET-MAD, 10 runs (268 atoms): 593 to 1,641 s each on 16 vCPUs (AMD EPYC, Intel Xeon).", "r²SCAN relaxation of the stack in our DFT code, 10 runs (268 atoms): 239 to 517 s each on 16 vCPUs (AMD EPYC, Intel Xeon)."]}